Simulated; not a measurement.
{"formula": "ZrNi", "space_group": "Cmcm", "property": "sound speeds, the Debye temperature, and rough estimates of the thermal conductivity", "method": {"name": "Christoffel's equation for sound, starting from the crystal as relaxed in optB86b-vdW", "program": "VASP 6.6.1", "run_in": "optB86b-vdW", "by_quantity": ["Debye temperature, longitudinal speed of sound, transverse speed of sound: optB86b-vdW, from the elastic constants"], "in_general": "The elastic constants, from strained cells in the ground state's own method, give the speeds and the Debye temperature. Cahill's model gives the conductivity of a glass, and Slack's formula a rough one for the crystal, with no scattering calculated and the anharmonicity guessed from Poisson's ratio. In our test on 51 measured crystals, with r²SCAN's elastic constants, Slack's was typically off by a factor of 2.6, either way. The ground state's own program gives the stresses. Our own scripts fit the elastic constants to them, and apply the published formulas."}, "structure": {"cell": {"a": 3.283, "b": 9.921, "c": 4.037}, "sites": [["Zr", "4c", 0, 0.1391, 0.25], ["Ni", "4c", 0, 0.4163, 0.25]], "relaxed_in": "optB86b-vdW", "starting_structure": "a measured one from the Crystallography Open Database"}, "values": {"longitudinal_sound_speed_of_a_polycrystal_in_km/s": 5.13, "shear_sound_speed_of_a_polycrystal_in_km/s": 2.27, "Debye_mean_of_the_sound_speeds_in_km/s": 2.51, "highest_sound_speed_in_any_direction_in_km/s": 5.72, "lowest_sound_speed_in_any_direction_in_km/s": 1.21, "acoustic_impedance_of_a_polycrystal_in_MRayl": 38.8, "Debye_temperature_from_the_elastic_constants_in_K": 294, "least_lattice_thermal_conductivity_at_300_K_by_Cahill's_model_in_W/(m_K)": 0.75, "lattice_thermal_conductivity_at_300_K_by_Slack's_formula_in_W/(m_K)": null}, "notes_on_the_results": {"notes": ["Sound, from the elastic constants by VASP's optB86b-vdW: in a polycrystal 5.13 km/s lengthwise and 2.27 in shear, from a bulk modulus of 147 GPa, a shear modulus of 38.9 GPa and a density of 7.57 g/cm³. Its acoustic impedance is 38.8 MRayl.", "The three waves' speeds in km/s are 4.99, 2.99 and 1.21 along a; 5.23, 3.30 and 1.21 along b; 5.24, 3.30 and 2.99 along c. Over all directions they range from 1.21 to 5.72.", "Debye temperature: 294 K, from a mean speed of 2.51 km/s, which is over the single crystal's directions and weights the slowest waves most.", "Cahill's model gives 0.75 W/(m K) at 300 K for the conductivity that its lattice would have as a glass, which is roughly the least that it could have.", "In optB86b-vdW it is a metal, whose electrons carry and scatter heat, so Slack's estimate is left out."]}, "run_times": {"this_calculation": ["The learned potential PET-OMat, finite-difference Hessian to precondition DFT's relaxation, 6 runs (4 atoms): 10 to 11 s each on 4 vCPUs (Intel Xeon), summing to 64 s.", "VASP, optB86b-vdW relaxation in a fixed cell for the elastic constants, 6 runs (4 atoms, 8,712 k-points): from 28 min (2 steps) to 3.1 h (3 steps) on 16 vCPUs, summing to 8.7 h.", "Together these used 139 vCPU-hours."]}}